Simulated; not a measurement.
{"formula": "Sr2ScTaO6", "space_group": "C2/m", "property": "effective masses", "method": {"name": "r²SCAN without spin–orbit coupling or phonons, as the bare bands' conductivity masses, averaged over each edge's carriers at 300 K", "program": "The DFT code and BoltzTraP2 26.3.1", "known_error": "In our tests against HSE06 with spin–orbit coupling, r²SCAN's mean masses were 8% off for the electrons of 12 semiconductors and 13% off for the holes of nine, which were mostly too light."}, "notes": ["A carrier's mass is the harmonic mean over directions.", "The distance to the next band is the least at one k-point, among the states within 0.1 eV of the edge.", "Spin–orbit coupling on its heavy atoms can change the masses markedly.", "Coordinates of k are in the reciprocal axes of the conventional cell.", "The remaining notes are on the crystal's structure and ground state.", "In a wide-gap oxide of Ti, V, Nb, Ta, Mo or W, the gap in r²SCAN is typically 0 to 15% below the measured edge of absorption, by our tests."], "structure": {"cell": {"a": 9.852, "b": 5.699, "c": 5.729, "beta": 125.45}, "sites": [["Sr", "4i", 0.2498, 0, 0.744], ["Sc", "2a", 0, 0, 0], ["Ta", "2d", 0, 0.5, 0.5], ["O", "4i", 0.257, 0, 0.1916], ["O", "8j", 0.035, 0.2557, 0.2923]], "relaxed_in": "r²SCAN", "starting_structure": "a calculated one from the Alexandria database"}, "values": {"electron_mass_mₑ": 0.71, "electron_masses_by_direction_mₑ": {"along b": 0.46, "along c": 0.54, "normal to the bc plane": 4.9}, "electron_density_of_states_mass_mₑ": 1.1, "effective_density_of_conduction_states_at_300_K_per_cm3": 2.8e+19, "conduction_bottom_at": "Γ", "distance_to_the_next_conduction_band_eV": 0.06, "hole_mass_mₑ": 2.3, "hole_masses_by_direction_mₑ": {"along b": 1.7, "along c": 1.7, "normal to the bc plane": 7.4}, "hole_density_of_states_mass_mₑ": 5.3, "effective_density_of_valence_states_at_300_K_per_cm3": 3.1e+20, "valence_top_at": "zone-boundary point k = (1, 0, 0)", "distance_to_the_next_valence_band_eV": 0.07}, "ground_state": {"method": "r²SCAN", "program": "dft", "energy_above_hull_meV_per_atom": 0, "magnetic_order": "none"}, "run_times": {"this_property": ["r²SCAN single point with band energies (10 atoms, 4×4×4 k-mesh, bands at 113 k-points): 12 s on 4 vCPUs (AMD EPYC).", "r²SCAN single point with band energies, 4 runs (10 atoms, 4×4×4 k-mesh): from 8 s to 17 s (both of those: bands at 320 k-points) on 16 vCPUs (AMD EPYC), summing to 45 s.", "BoltzTraP2, band interpolation and Boltzmann transport (10 atoms, 9 bands, 631 irreducible k-points): 10 s on 4 vCPUs (Intel Xeon).", "Together these used 13 vCPU-minutes."]}}